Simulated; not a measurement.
{"formula": "Na2FeIO6", "space_group": "P2_1/c", "property": "orbital make-up of the electronic states", "method": {"name": "r²SCAN, with Löwdin's projections of the states", "program": "our DFT code", "known_error": "In our tests on 61 crystals, our DFT code and VASP agreed within 0.05 eV on a centre and 1 point on a share nine times in ten, but another choice of orbitals often changes a share by 10 to 60% of itself, and typically moves a centre by 0.1 eV, or by 0.3 for an early metal's d and 0.7 for a metal's p."}, "notes": ["Our DFT code projects the states on free atoms' orbitals, made orthogonal by Löwdin's method, and our own script averages over energy, so counts and shares are approximate.", "A shell's centre is the mean energy of the middle 80% of its filled states, over all its element's atoms, and its marks are the means around their 10% and 90% points. Its count includes its share of the bonds, so a formally empty shell has one too.", "What a shell has below the lowest energy that is counted, as in the 2s bands of N, O and F, is left out, so its count can be short.", "Energies are from the valence-band top, and states are counted down to −12 eV. A shell may have gaps between its marks, so its centre is a mean and needn't be a level. Weight in a distant band can pull a mark far out, and the centre too.", "The shares of the highest filled and the lowest empty state are means over any states that are degenerate with them. Those within 0.3 eV can differ, since a flatter band nearby can outweigh that state.", "The rest of the states lies in shells that aren't named, such as most elements' outer s, or in no orbital, as between the atoms. Most metals' empty p shells aren't projected on, so their neighbours' counts and shares take in part of that weight.", "These states are calculated without spin–orbit coupling, which would split I 5p.", "The remaining notes are on the crystal's structure and ground state.", "r²SCAN can choose the wrong magnetic order, or give one to a crystal that really has none."], "caution": "The crystal's structure or ground state is in some doubt; see the notes after the results.", "values": {"filled_shells": {"Fe 3d": {"electrons_per_atom": 5.7, "centre_eV": -4.08, "lower_mark_eV": -6.1, "upper_mark_eV": -1.1}, "I 5p": {"electrons_per_atom": 1.4, "centre_eV": -6.73, "lower_mark_eV": -7.5, "upper_mark_eV": -3.8}, "O 2p": {"electrons_per_atom": 5.1, "centre_eV": -2.58, "lower_mark_eV": -6.5, "upper_mark_eV": -0.6}}, "shares_within_0.3_eV_of_the_valence_band_top_percent": {"O 2p": 82, "Fe 3d": 15, "the rest": 3}, "shares_within_0.3_eV_of_the_conduction_band_bottom_percent": {"Fe 3d": 65, "O 2p": 21, "I 5p": 1, "the rest": 13}, "shares_of_the_highest_filled_state_percent": {"O 2p": 73, "Fe 3d": 24, "the rest": 3}, "shares_of_the_lowest_empty_state_percent": {"Fe 3d": 62, "O 2p": 22, "the rest": 16}}, "structure": {"cell": {"a": 5.341, "b": 5.39, "c": 9.271, "beta": 125.14}, "sites": [["Na", "4e", 0.2428, 0.035, 0.7497], ["Fe", "2a", 0, 0, 0], ["I", "2d", 0.5, 0, 0.5], ["O", "4e", 0.1786, 0.2021, 0.4612], ["O", "4e", 0.2624, 0.7173, 0.4607], ["O", "4e", 0.3336, 0.016, 0.2578]], "relaxed_in": "r²SCAN", "starting_structure": "a calculated one from the Alexandria database"}, "ground_state": {"method": "r²SCAN", "program": "our DFT code", "energy_above_hull_meV_per_atom": 12, "magnetic_order": "antiferromagnetic"}, "notes_on_the_results": {"notes": ["The remaining notes are on the crystal's structure and ground state.", "Without a U, the gap in r²SCAN of a compound with moments on an open d shell can be several times too narrow."]}, "run_times": {"this_property": ["Our DFT code, r²SCAN single point with density of states (20 atoms, 100 k-points, 968-point k-mesh for the density of states, spin-polarised): 64 s on 16 vCPUs (AMD EPYC)."]}}